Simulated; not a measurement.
{"formula": "BaInF5", "space_group": "C2/c", "property": "elastic stiffness", "method": {"name": "r²SCAN, from the stresses under strains of about 1% with the atoms relaxed, at 0 K", "program": "dft", "known_error": "In our tests of r²SCAN on semiconductors and insulators without moments, the bulk modulus was typically 6% from the measured one (167 crystals), and the shear modulus 4%, mostly too high (57)."}, "notes": ["The constants are the independent ones, in Voigt's notation, with x along a and y in the plane of a and b.", "The first three moduli are a polycrystal's, as Hill's means of Reuss's and Voigt's bounds, and they give the sound speeds and the Debye temperature. The hydrostatic bulk modulus is a single crystal's, in the limit of zero pressure. The minimum conductivity is Cahill's estimate of what vibrations alone would carry in the same solid fully disordered, at high temperature, and isn't the crystal's.", "An elastically stable crystal can still have unstable vibrations.", "The remaining notes are on the crystal's structure and ground state.", "The gap of a halide in r²SCAN is typically 25 to 35% too narrow, by our tests."], "caution": "Some of these results are doubtful; see the notes after them.", "structure": {"cell": {"a": 10.047, "b": 7.243, "c": 8.423, "beta": 114.93}, "sites": [["Ba", "4e", 0, 0.4564, 0.25], ["In", "4a", 0, 0, 0], ["F", "4e", 0, 0.0667, 0.25], ["F", "8f", 0.0086, 0.2856, 0.9735], ["F", "8f", 0.2218, 0.0152, 0.613]], "relaxed_in": "r²SCAN", "starting_structure": "a calculated one from the Alexandria database"}, "values": {"bulk_modulus_GPa": 57.0, "shear_modulus_GPa": 16.3, "young_modulus_GPa": 44.7, "poisson_ratio": 0.37, "elastically_stable": true, "elastic_constants_GPa": {"C11": 115, "C12": 22.4, "C13": 44.9, "C22": 92.6, "C23": 45.8, "C33": 80.4, "C44": 24.2, "C55": 37.7, "C66": 9.7, "C15": 40.0, "C25": -15.2, "C35": -19.0, "C46": -9.0}, "density_g_per_cm3": 4.15, "hydrostatic_bulk_modulus_GPa": 56.8, "bulk_modulus_bounds_GPa": [56.8, 57.2], "shear_modulus_bounds_GPa": [6.6, 26.0], "universal_anisotropy_index": 15, "bulk_over_shear_modulus": 3.49, "young_moduli_along_x_y_z_GPa": [13.1, 65.0, 12.7], "linear_compressibilities_along_x_y_z_per_TPa": [4.34, 6.77, 6.48], "longitudinal_sound_speed_km_per_s": 4.36, "transverse_sound_speed_km_per_s": 1.98, "mean_sound_speed_km_per_s": 2.24, "debye_temperature_K": 246, "minimum_lattice_thermal_conductivity_W_per_m_K": 0.63}, "ground_state": {"method": "r²SCAN", "program": "dft", "energy_above_hull_meV_per_atom": 69, "magnetic_order": "none"}, "notes_on_the_results": {"notes": ["The crystal is so anisotropic that its polycrystal's shear modulus, and what follows from that, is only a rough guide.", "The remaining notes are on the crystal's structure and ground state.", "Another structure of this formula, one from the Materials Project in space group P2_1/c, lies 48 meV per atom below the crystal."]}, "run_times": {"this_property": ["r²SCAN relaxation in a fixed cell for the elastic constants, 9 runs (14 atoms, 75 k-points): from 5 s (2 steps) to 22 s (7 steps) on 16 vCPUs (AMD EPYC), summing to 2.0 min."]}}